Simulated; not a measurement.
{"material": "amorphous SiO₂/largely crystalline HfO₂ with an oxide layer of 50% Dy and 50% V", "family": "dipole layers between amorphous silica and largely crystalline hafnia", "design": {"dopant": "Dy", "codopant": "V", "share": 50}, "added_cations_1e14_per_cm2": {"Dy": 3.63, "V": 3.63}, "method": "Learned potentials made this structure. NEP89 quenched the two films, and PET-MAD relaxed them, and then, with every mass set to 25 u, melted the middle of the stack at 5000 K, held it at 3200 K for 4.5 ps, cooled it to 1400 K in 9 ps and then to 100 K, and relaxed it. r²SCAN in our DFT code at 500 eV (PAW, Γ point, dipole correction) then relaxed it for up to 12 steps, towards 0.12 eV/Å. Atoms tagged 0 stayed where the potentials put them, and those tagged 2 moved as one body. The undoped stacks' and crystalline oxides' values were calculated beforehand in our DFT code, with the same PAW files. A threshold shift is the vacuum step of a blank, which is the same stack with a layer of HfO₂, less this stack's. The learned potential is poor for open 4f shells, so it melted Y in place of Dy, and only the DFT relaxation tells the two apart. There Dy is trivalent, with its 4f electrons held in the core, so their levels are left out of the gap.", "check_against_measurements": "This method missed its check: for six elements, differences between mean shifts were 0.32 V off, where 0.25 was allowed and predicting no change gives 0.44. That supports a large change's direction, and not its size. The other quantities are unchecked. Measured with Dy alone, in other stacks: about −0.25 V from a 1 nm cap, of which an unknown share reached the interface (Van Elshocht et al., Journal of Vacuum Science and Technology B 27, 209, 2009). No measured shift was compared for V.", "limits": "There is no silicon channel, gate metal or fixed charge, and the layer was put at the interface by hand. The potentials have no explicit long-range electrostatics. PET-MAD's energies favour large dipoles more than r²SCAN's do, so it probably exaggerates differences between layers. The slab's free faces can set its gap. The melt's height is fixed by an assumed volume for each oxide, which the added thickness mostly repeats.", "note": "This is one small glass. Its step scatters from glass to glass by 0.6 to 1.2 V, depending on the layer, so only the mean of many is a prediction. A state's shares are as our DFT code divides it among the atoms, and another division would give other shares.", "caution": "Some of these results are doubtful; see the notes after them.", "zero_of_the_shifts": "The blank only adds HfO₂ to HfO₂, which should shift nothing, yet its vacuum step lies 0.26 ± 0.05 V from that of the stack with no layer, for an unknown cause. So the zero of these shifts is unsure by about that much, and those from the blank were mostly more negative than the measured ones.", "threshold_shift_of_all_cells_V": {"mean": -0.297, "standard_error": 0.083, "cells": 126, "mean_from_the_stack_with_no_layer": -0.037}, "r2SCAN": {"vacuum_step_hafnia_less_silica_eV": -1.599, "slab_gap_eV": 2.139, "highest_filled_state_shares": {"O": 0.93, "Si": 0.0, "Hf": 0.03, "Dy": 0.03, "V": 0.01}, "lowest_empty_state_shares": {"O": 0.24, "Si": 0.0, "Hf": 0.02, "Dy": 0.01, "V": 0.73}, "threshold_shift_V": 0.428, "largest_force_left_eV_per_angstrom": 1.37, "dopants": {"Dy": {"effective_coordination_number": 5.73, "oxygen_bond_angstrom": 2.265, "share_of_its_oxygens_on_Si": 0.09, "share_of_its_oxygens_on_Hf": 0.59}, "V": {"effective_coordination_number": 3.62, "oxygen_bond_angstrom": 1.709, "share_of_its_oxygens_on_Si": 0.12, "share_of_its_oxygens_on_Hf": 0.31}}, "Si_O_Si_bridges": 46, "oxygens_on_one_Si": 4, "O_O_bonds": 0}, "structure_from_the_learned_potentials": {"cell_angstrom": [10.5, 10.5, 29.0], "elements": "O O O O O Si Si O O O O O O O Si O O Si O O O Si Si Si Si O O Si O O O Si O Si O O O O O O O Si O O O Si O Si O O Si Si O O Si O Si O O Si Si O O O Si O Si O O Si O Si Hf Hf Hf Hf Hf O O O O Hf O O Hf O Hf Hf Hf O O O O Hf O Hf O O O O O O O O O O O O O O O Hf Hf O Hf O Hf O O O Hf O Hf O O O O Hf O Hf O Hf Hf Hf O O O O O O O O O Hf O O O Dy O Dy Dy O O O O O O O O O Dy O V V O O V V", "tags": "111011110011111000011110100010110000011011011000010000010010110001100001212121212122212122111222111222212211211212212212111122111111212212212211111111111111111111111111", "positions_angstrom": [[2.913, 8.514, 12.439], [2.285, 7.621, 10.089], [2.256, 4.608, 9.745], [6.349, 4.383, 5.502], [7.044, 8.852, 9.194], [3.134, 7.293, 11.422], [1.982, 4.552, 11.334], [4.708, 7.241, 11.062], [3.03, 7.819, 5.855], [0.044, 4.913, 8.233], [10.299, 0.257, 9.734], [8.199, 3.965, 11.686], [8.329, 9.482, 11.785], [5.857, 5.006, 11.141], [2.402, 9.98, 12.858], [4.617, 9.996, 6.023], [5.6, 1.878, 5.509], [1.66, 4.864, 8.289], [2.139, 3.711, 7.257], [2.46, 5.946, 12.013], [7.432, 7.163, 11.102], [6.665, 3.634, 11.249], [2.466, 8.877, 9.116], [7.954, 4.515, 5.767], [6.058, 6.491, 10.556], [3.749, 8.804, 8.204], [10.024, 2.492, 7.188], [2.183, 3.877, 5.636], [6.469, 2.837, 9.835], [4.959, 3.397, 7.582], [0.875, 10.307, 12.268], [9.605, 3.355, 11.195], [3.728, 3.622, 5.206], [8.817, 10.15, 5.903], [9.662, 0.844, 5.171], [1.021, 2.878, 5.041], [1.15, 9.013, 8.202], [3.368, 0.706, 12.197], [6.216, 6.425, 8.94], [2.187, 6.271, 7.694], [0.387, 4.278, 11.577], [3.025, 1.136, 10.619], [5.723, 0.973, 7.981], [9.489, 8.384, 9.621], [2.739, 10.186, 9.996], [6.803, 7.678, 8.054], [1.872, 5.429, 5.228], [10.202, 9.527, 8.685], [5.679, 7.827, 6.885], [1.561, 1.82, 10.643], [5.149, 3.364, 5.954], [10.038, 2.383, 5.561], [9.385, 9.998, 7.404], [8.171, 4.303, 7.382], [5.798, 0.552, 6.399], [4.072, 1.979, 9.764], [9.48, 3.697, 8.13], [8.848, 3.365, 5.021], [9.773, 1.857, 11.825], [4.233, 8.568, 6.69], [8.095, 8.554, 10.495], [9.352, 3.132, 9.612], [7.244, 10.468, 6.02], [8.555, 5.945, 5.25], [9.135, 7.288, 5.97], [3.015, 3.448, 11.935], [5.322, 2.329, 8.781], [8.223, 7.359, 7.328], [0.26, 7.228, 6.147], [1.817, 6.752, 6.183], [8.934, 8.699, 5.168], [0.33, 0.852, 11.118], [0.843, 1.392, 23.543], [5.11, 4.922, 19.838], [3.437, 3.142, 22.458], [10.318, 8.372, 19.834], [8.686, 6.642, 22.435], [3.712, 3.155, 20.179], [2.321, 4.891, 22.163], [6.173, 3.149, 19.879], [7.566, 4.893, 22.15], [2.367, 6.665, 18.439], [4.808, 3.146, 23.932], [7.25, 10.136, 23.968], [6.102, 1.391, 23.554], [8.922, 10.214, 20.22], [3.438, 6.644, 22.456], [5.193, 1.315, 19.738], [8.684, 10.142, 22.434], [1.994, 3.14, 23.979], [6.256, 6.698, 20.024], [2.361, 6.86, 16.399], [6.578, 1.236, 18.135], [6.103, 4.892, 23.552], [10.052, 3.142, 23.91], [0.847, 4.89, 23.545], [0.933, 10.153, 20.085], [2.432, 2.321, 14.333], [0.953, 6.683, 19.992], [4.847, 1.398, 21.973], [4.848, 8.392, 21.971], [7.251, 6.642, 23.966], [1.993, 6.642, 23.972], [3.732, 10.119, 20.373], [7.567, 8.392, 22.147], [10.095, 1.396, 21.953], [7.7, 1.19, 14.269], [8.967, 3.139, 20.251], [10.095, 8.396, 21.955], [10.404, 1.844, 15.627], [10.431, 8.428, 14.722], [6.104, 8.39, 23.55], [7.742, 6.612, 18.657], [7.251, 3.143, 23.968], [0.846, 8.393, 23.543], [3.702, 6.644, 20.315], [3.436, 10.145, 22.455], [4.807, 10.145, 23.927], [9.004, 5.056, 18.298], [1.992, 10.143, 23.976], [1.486, 8.525, 15.802], [8.937, 6.622, 20.337], [2.497, 3.256, 18.533], [6.637, 3.392, 15.536], [10.054, 6.643, 23.909], [4.807, 6.644, 23.931], [9.212, 1.438, 18.234], [5.028, 8.37, 19.872], [5.32, 6.9, 15.787], [2.398, 10.072, 18.749], [1.281, 4.849, 18.282], [10.365, 4.894, 19.825], [8.684, 3.143, 22.435], [10.384, 1.56, 19.936], [2.319, 1.394, 22.16], [10.095, 4.89, 21.957], [6.271, 10.011, 19.911], [2.322, 8.396, 22.162], [4.845, 4.897, 21.972], [3.458, 3.089, 16.763], [10.051, 10.148, 23.909], [7.566, 1.392, 22.157], [6.488, 8.369, 17.871], [7.833, 10.157, 18.492], [7.159, 8.795, 15.069], [9.232, 10.178, 16.566], [4.918, 1.584, 14.379], [7.684, 3.195, 18.301], [4.729, 9.642, 16.066], [3.482, 1.012, 15.979], [8.808, 9.653, 13.937], [2.451, 9.907, 14.455], [8.888, 8.295, 18.428], [6.382, 5.066, 18.03], [1.615, 10.386, 16.725], [3.631, 8.427, 18.432], [1.101, 8.407, 18.115], [3.805, 5.105, 18.305], [1.014, 3.207, 20.182], [3.781, 1.043, 18.292], [4.794, 4.811, 16.292], [6.07, 2.848, 12.545], [5.89, 8.439, 16.124], [10.439, 0.853, 16.861], [4.197, 4.248, 14.194], [1.204, 1.584, 18.297], [6.506, 2.306, 14.237], [3.692, 2.86, 13.467]]}, "structure_after_r2SCAN": {"cell_angstrom": [10.5, 10.5, 29.0], "elements": "O O O O O Si Si O O O O O O O Si O O Si O O O Si Si Si Si O O Si O O O Si O Si O O O O O O O Si O O O Si O Si O O Si Si O O Si O Si O O Si Si O O O Si O Si O O Si O Si Hf Hf Hf Hf Hf O O O O Hf O O Hf O Hf Hf Hf O O O O Hf O Hf O O O O O O O O O O O O O O O Hf Hf O Hf O Hf O O O Hf O Hf O O O O Hf O Hf O Hf Hf Hf O O O O O O O O O Hf O O O Dy O Dy Dy O O O O O O O O O Dy O V V O O V V", "tags": "111011110011111000011110100010110000011011011000010000010010110001100001212121212122212122111222111222212211211212212212111122111111212212212211111111111111111111111111", "positions_angstrom": [[2.927, 8.591, 12.486], [2.278, 7.682, 10.127], [2.264, 4.67, 9.742], [6.349, 4.383, 5.502], [7.02, 8.887, 9.142], [3.121, 7.363, 11.464], [1.953, 4.631, 11.316], [4.695, 7.294, 11.097], [3.03, 7.819, 5.855], [0.044, 4.913, 8.233], [10.233, 0.31, 9.665], [8.187, 4.023, 11.665], [8.159, 9.617, 11.68], [5.844, 5.051, 11.161], [2.258, 10.022, 12.827], [4.617, 9.996, 6.023], [5.6, 1.878, 5.509], [1.66, 4.864, 8.289], [2.139, 3.711, 7.257], [2.442, 6.003, 12.03], [7.401, 7.235, 11.101], [6.648, 3.674, 11.275], [2.47, 8.908, 9.118], [7.954, 4.515, 5.767], [6.032, 6.533, 10.574], [3.749, 8.804, 8.204], [10.024, 2.492, 7.188], [2.183, 3.877, 5.636], [6.429, 2.845, 9.878], [4.959, 3.397, 7.582], [0.806, 10.278, 12.095], [9.59, 3.402, 11.188], [3.728, 3.622, 5.206], [8.817, 10.15, 5.903], [9.662, 0.844, 5.171], [1.021, 2.878, 5.041], [1.15, 9.013, 8.202], [3.24, 0.769, 12.208], [6.207, 6.448, 8.96], [2.187, 6.271, 7.694], [0.368, 4.335, 11.56], [2.973, 1.18, 10.605], [5.723, 0.973, 7.981], [9.47, 8.411, 9.641], [2.745, 10.23, 9.967], [6.803, 7.678, 8.054], [1.872, 5.429, 5.228], [10.202, 9.527, 8.685], [5.679, 7.827, 6.885], [1.508, 1.858, 10.561], [5.149, 3.364, 5.954], [10.038, 2.383, 5.561], [9.385, 9.998, 7.404], [8.171, 4.303, 7.382], [5.798, 0.552, 6.399], [4.048, 1.996, 9.756], [9.48, 3.697, 8.13], [8.848, 3.365, 5.021], [9.758, 1.905, 11.81], [4.233, 8.568, 6.69], [8.042, 8.621, 10.448], [9.338, 3.145, 9.611], [7.244, 10.468, 6.02], [8.555, 5.945, 5.25], [9.135, 7.288, 5.97], [2.989, 3.489, 11.837], [5.311, 2.33, 8.789], [8.223, 7.359, 7.328], [0.26, 7.228, 6.147], [1.817, 6.752, 6.183], [8.934, 8.699, 5.168], [0.271, 0.899, 11.042], [0.169, 1.676, 23.419], [4.46, 5.204, 19.716], [2.763, 3.426, 22.334], [9.642, 8.674, 19.695], [8.011, 6.926, 22.311], [3.057, 3.46, 20.081], [1.647, 5.175, 22.038], [5.526, 3.463, 19.696], [6.892, 5.177, 22.026], [1.683, 6.978, 18.294], [4.134, 3.43, 23.808], [6.576, 10.42, 23.844], [5.428, 1.674, 23.43], [8.225, 10.486, 20.155], [2.764, 6.928, 22.331], [4.514, 1.646, 19.689], [8.009, 10.426, 22.31], [1.32, 3.424, 23.855], [5.601, 6.938, 19.927], [1.632, 7.25, 16.295], [5.902, 1.481, 18.107], [5.428, 5.176, 23.428], [9.378, 3.426, 23.786], [0.173, 5.173, 23.421], [0.246, 10.443, 19.99], [2.144, 2.479, 14.199], [0.263, 6.974, 19.84], [4.173, 1.682, 21.849], [4.174, 8.676, 21.847], [6.577, 6.926, 23.842], [1.319, 6.926, 23.848], [3.053, 10.392, 20.264], [6.893, 8.675, 22.023], [9.42, 1.679, 21.829], [7.333, 1.157, 14.418], [8.286, 3.346, 20.034], [9.421, 8.68, 21.831], [10.014, 2.46, 15.7], [10.022, 8.284, 14.245], [5.43, 8.673, 23.426], [7.09, 6.877, 18.555], [6.576, 3.427, 23.844], [0.172, 8.677, 23.418], [3.024, 6.954, 20.185], [2.762, 10.429, 22.33], [4.132, 10.429, 23.802], [8.345, 5.327, 18.183], [1.318, 10.427, 23.852], [0.701, 8.876, 15.679], [8.265, 6.931, 20.199], [1.864, 3.545, 18.411], [6.34, 3.378, 15.728], [9.379, 6.927, 23.785], [4.133, 6.928, 23.807], [8.569, 1.386, 17.926], [4.323, 8.616, 19.768], [4.598, 7.211, 15.697], [1.747, 10.38, 18.662], [0.629, 5.13, 18.158], [9.715, 5.152, 19.686], [8.01, 3.427, 22.311], [9.668, 1.796, 19.774], [1.645, 1.678, 22.036], [9.421, 5.174, 21.833], [5.558, 10.296, 19.946], [1.648, 8.68, 22.038], [4.171, 5.181, 21.848], [2.856, 3.385, 16.661], [9.377, 10.432, 23.784], [6.892, 1.675, 22.033], [5.759, 8.61, 17.92], [7.009, 10.363, 18.573], [6.834, 8.812, 15.288], [9.573, 10.281, 15.763], [4.635, 1.701, 14.35], [7.035, 3.431, 18.049], [4.446, 10.018, 15.979], [3.075, 1.268, 15.938], [8.398, 9.571, 13.856], [2.046, 10.033, 14.423], [8.202, 8.629, 18.251], [5.741, 5.348, 17.873], [1.295, 10.747, 16.648], [2.966, 8.737, 18.3], [0.411, 8.761, 18.028], [3.143, 5.416, 18.188], [0.331, 3.459, 20.04], [3.136, 1.402, 18.251], [4.19, 5.105, 16.218], [6.091, 2.934, 12.624], [5.359, 8.646, 16.107], [10.051, 1.215, 16.667], [4.025, 4.327, 14.15], [0.562, 1.855, 18.211], [6.257, 2.378, 14.333], [3.495, 2.935, 13.424]]}, "notes_on_the_results": {"known_limit": "Where our DFT code holds a lanthanide's 4f shell in the core, it uses pslibrary's PAW files with an added f projector. That projector was set by agreement with VASP, so a repeat in VASP isn't wholly independent. "}, "run_times": ["melt and quench of 2 cells with the learned potential PET-MAD, 64 runs (168 atoms): 2,543 to 5,725 s each on 4 vCPUs (AMD EPYC, Intel Xeon).", "r²SCAN relaxation in our DFT code, 128 runs (168 atoms): 115 to 1,198 s each on 16 vCPUs (AMD EPYC, Intel Xeon).", "HSE06 single point in our DFT code, 4 runs (168 atoms): 693 to 1,513 s each on 16 vCPUs (AMD EPYC, Intel Xeon)."]}